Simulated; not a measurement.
{"property": "formation energy and charge levels of a defect in a 2D semiconductor or insulator", "host": "monolayer MoTe₂ (2H)", "formula": "MoTe2", "defect": "Pd on a site of Mo", "symbol": "Pd_Mo", "series": ["Atoms on a site of Mo, in monolayer MoTe₂, with what is put in changing", "Monolayers with Pd on the site of a cation, with the host changing"], "method": "Plane-wave PAW DFT in our DFT code, on a free-standing monolayer that repeats only in its plane, with no symmetry and no vibrations. r²SCAN+rVV10 made 96 rough relaxations in a cell of 36 sites at one k-point, from different sites, remade bonds, random moves and net spins, and from the lowest neutral shapes among 120 relaxations in the learned potential PET-MAD and in another. r²SCAN+rVV10 relaxed the lowest few at each charge in the main cell of 108 sites at Γ, and HSE06, which has no dispersion here, relaxed the lowest few of those, and each charge's shape at the next. r²SCAN+rVV10 also tried HSE06's lowest. rev-vdW-DF2 relaxed only r²SCAN+rVV10's lowest, or failing that HSE06's. Each of these three functionals has its own lattice, which is held. Forces were brought under 0.025 eV/Å. The charges from −2 to +2 were tried. The screened hybrid is a single point on HSE06's structure. It is r²SCAN with a share of exact exchange that follows the sheet's calculated screening, from 5% at short range to 100% at long range. Spin–orbit coupling is only in the values that name it, which are single points with any moment along the normal. Each listed charge's lowest state in the main cell was tested by our DFT code's search for lower electronic states. A charged cell is corrected to a lone defect by our own form of the dielectric-slab correction (after Komsa and others, Phys. Rev. X 4, 031044), with r²SCAN+rVV10's static polarisabilities and the far atoms' potentials.", "lab_check_and_known_error": "This kind missed its lab check for levels, sites and ionisation energies, and passed it for the type of doping. The levels were measured by tunnelling in Mo and W dichalcogenides on substrates, while these sheets are free, and are themselves uncertain by 0.1 to 0.35 eV. With spin–orbit shifts added, HSE06's one-electron levels missed 21 measured depths by 0.30 eV on average (14% of the gap, against a mark of 10%), mostly by being shallower, and ordered 87% of clearly different pairs rightly. Its charge transition levels missed 12 by 0.29 eV (15%), the screened hybrid's by 0.27 (14%), and both ordered only 55% rightly. HSE06 had the measured type of doping in 24 of 26 cases, and the site, shape or spin in 10 of 14, some of them measured on thicker crystals, and two hosts' ionisation energies missed by 3% on average. Before doubtful measurements were set aside those were 25 of 29, 10 of 15 and, for three hosts, 6%. No formation energy was checked against a measurement. In r²SCAN+rVV10, and mostly in Mo and W dichalcogenides, a cell about twice as large moved formation energies and levels by 0.02 eV on average (under 1% of the mean energy or gap), though a shallow carrier's can move by 0.2. In that functional VASP repeated 49 formation energies to 0.02 eV on average (0.7% of their mean size), and 99 levels to under 0.01 eV (0.3% of the gap). In 59 cases from across this kind, a search with three times the starts found an HSE06 state that was over 0.1 eV lower (4% of a typical gap) at 10 of 195 charges, by up to 0.85 eV, though at none in a Mo or W dichalcogenide.", "definitions": "A defect counts as named while its guests stay near their sites and no other atom leaves its own by most of a bond. Other defects of the same atoms, such as swaps, weren't searched in full. Charge transition levels are thermodynamic, between the lowest shapes and spins found at each charge, and include the weakly screened energy of charging a sheet in vacuum. Of the band gaps, only the screened hybrid's and G₀W₀'s have that energy too, so a level just beyond another method's edge (a negative depth) can be inside a free sheet's gap. The screened hybrid's depths can be a few tenths of an eV too large, as its gap is mostly wider than G₀W₀'s and lacks spin–orbit coupling. A substrate or a dielectric would narrow the gap, and make donors and acceptors shallower. A carrier spreads over the cell if its mean weight on the outer half of the atoms is over 60% of that on all. A charge that is only such a carrier isn't counted, and a method that doesn't hold a charge has no value for its levels. A defect that is positive at mid-gap acts as a donor, and one that is negative as an acceptor, while a neutral one may still be a deep trap. There two charges are given where a level lies within 0.1 eV, and a neutral defect's spread carrier counts as given up. The screening length is 2π times the in-plane polarisability. One-electron levels are Kohn–Sham eigenvalues above that method's valence band, aligned by the far atoms with no charge correction. They're among the ten bands on either side of the last filled one, less those that spread over the cell. Without spin or spin–orbit coupling each holds two electrons. HSE06's solid reservoirs have r²SCAN+rVV10's cells, which are scaled to its own minimum unless they hold layers, chains or molecules. In a limit that is rich in one of the host's elements, the monolayer sets the other's, and no further compound is considered. A method in which the monolayer is unstable against its elements has no such limits. Heights count from the bent sheet, and nearest atoms are in Å from the defect's middle, with z along the normal. Moments are Hirshfeld's. A small v is a vacancy.", "notes": ["HSE06 suits metals poorly, so its formation energies that rest on metallic Pd are less sure, though the levels don't rest on that. In HSE06, r²SCAN+rVV10 and rev-vdW-DF2 that metal has a cohesion of about 3.0, 4.4 and 4.0 eV an atom.", "Pd_Mo(+2) has another spin within 0.05 eV in HSE06, so its spin is undecided.", "Pd_Mo(+2) has opposed moments in HSE06, which favours them, so it may be a broken-symmetry stand-in for the true spin state. Its largest moment is 0.7 μB there, and 0.6 in r²SCAN+rVV10.", "Pd_Mo(+1) has another spin within 0.05 eV in HSE06, so its spin is undecided.", "Pd_Mo(+1) has its Pd 0.00 Å from the site in r²SCAN+rVV10, from which rev-vdW-DF2 starts, against HSE06's 0.18.", "Pd_Mo(0) has another spin within 0.05 eV in HSE06, so its spin is undecided.", "Pd_Mo(0) has opposed moments in HSE06, which favours them, so it may be a broken-symmetry stand-in for the true spin state. Its largest moment is 0.9 μB there, and 0.8 in r²SCAN+rVV10.", "Pd_Mo(0) ended with other moments in rev-vdW-DF2 than it started with.", "Pd_Mo(-1) has opposed moments in HSE06, which favours them, so it may be a broken-symmetry stand-in for the true spin state. Its largest moment is 0.8 μB there, and 0.7 in r²SCAN+rVV10.", "Pd_Mo(-2) has opposed moments in HSE06, which favours them, so it may be a broken-symmetry stand-in for the true spin state. Its largest moment is 0.8 μB there, and 0.7 in r²SCAN+rVV10.", "In the screened hybrid the charge -2 isn't listed as stable, since it's the lowest only at Fermi levels where the perfect sheet itself traps carriers, or within 0.05 eV of those."], "host_values": {"lattice_constants_Å": {"HSE06": [3.512], "r²SCAN+rVV10": [3.54], "rev-vdW-DF2": [3.538]}, "bonds_in_HSE06_Å": {"Mo–Te": [2.7]}, "band_gap_eV": {"HSE06": 1.57, "screened hybrid": 1.9, "r²SCAN+rVV10": 1.17, "rev-vdW-DF2": 1.11, "r²SCAN+rVV10 with spin–orbit coupling": 1.04, "G₀W₀ from r²SCAN, on HSE06's structure": 1.67}, "valence_band_from_the_vacuum_eV": {"HSE06": -5.22, "screened hybrid": -5.4, "r²SCAN+rVV10": -5.08, "rev-vdW-DF2": -5.08, "r²SCAN+rVV10 with spin–orbit coupling": -4.95}, "static_screening_length_in_r²SCAN+rVV10_Å": 67.6, "carriers_trapped_by_the_perfect_sheet": {"about": "In the same cells and methods, the sheet with no defect was searched for a pair of holes or of electrons that traps itself, from joined atoms and broken bonds, and in HSE06 for a single carrier, from a few distortions. A positive depth means that they are lower trapped than in the band, and a negative one that the state is metastable. No barrier to trapping was calculated, and none of this was checked against a measurement.", "states": [{"carriers": "an electron", "structure_in_HSE06": "No bond is made or broken. The largest moment is 0.78 μB, on Mo.", "transition": "(0/-1)", "below_the_conduction_band_eV": {"HSE06": -0.06, "screened hybrid": 0.02}}, {"carriers": "two electrons", "structure_in_HSE06": "No bond is made or broken. The largest moment is 0.80 μB, on Mo.", "transition": "(0/-2)", "below_the_conduction_band_eV": {"HSE06": -0.33, "screened hybrid": -0.24}}]}, "formation_energy_eV_per_formula_unit": {"HSE06": -1.0, "r²SCAN+rVV10": -0.66, "rev-vdW-DF2": -0.53}}, "formation_energy_when_neutral_eV": {"from fcc Pd and bcc Mo": {"HSE06": 1.85, "r²SCAN+rVV10": 2.09, "rev-vdW-DF2": 2.14}, "on the two limits": "They are lower bounds, since a guest's own compounds with the host's elements may form first, which can raise them by several eV.", "Mo-rich, with Pd from fcc Pd": {"HSE06": 1.85, "r²SCAN+rVV10": 2.09, "rev-vdW-DF2": 2.14}, "Te-rich, with Pd from fcc Pd": {"HSE06": 0.85, "r²SCAN+rVV10": 1.43, "rev-vdW-DF2": 1.6}}, "charge_with_the_Fermi_level_at_mid_gap": {"HSE06": "0", "screened hybrid": "0", "r²SCAN+rVV10": "0", "rev-vdW-DF2": "0"}, "charges_stable_within_the_gap": {"HSE06": [1, 0, -1], "screened hybrid": [1, 0, -1]}, "charge_transition_levels": [{"transition": "(+2/+1)", "from_the_vacuum_eV": {"HSE06": -5.5, "screened hybrid": -5.45, "r²SCAN+rVV10": -5.52, "rev-vdW-DF2": -5.46, "r²SCAN+rVV10 with spin–orbit coupling": -5.49}, "above_the_valence_band_eV": {"HSE06": -0.28, "screened hybrid": -0.05, "r²SCAN+rVV10": -0.44, "rev-vdW-DF2": -0.38, "r²SCAN+rVV10 with spin–orbit coupling": -0.54}, "below_the_conduction_band_eV": {"HSE06": 1.85, "screened hybrid": 1.95, "r²SCAN+rVV10": 1.62, "rev-vdW-DF2": 1.49, "r²SCAN+rVV10 with spin–orbit coupling": 1.58}}, {"transition": "(+1/0)", "from_the_vacuum_eV": {"HSE06": -4.93, "screened hybrid": -4.82, "r²SCAN+rVV10": -4.83, "rev-vdW-DF2": -4.88, "r²SCAN+rVV10 with spin–orbit coupling": -4.8}, "above_the_valence_band_eV": {"HSE06": 0.29, "screened hybrid": 0.58, "r²SCAN+rVV10": 0.25, "rev-vdW-DF2": 0.2, "r²SCAN+rVV10 with spin–orbit coupling": 0.14}, "below_the_conduction_band_eV": {"HSE06": 1.28, "screened hybrid": 1.32, "r²SCAN+rVV10": 0.93, "rev-vdW-DF2": 0.91, "r²SCAN+rVV10 with spin–orbit coupling": 0.9}}, {"transition": "(0/-1)", "from_the_vacuum_eV": {"HSE06": -4.2, "screened hybrid": -4.17, "r²SCAN+rVV10": -4.22, "rev-vdW-DF2": -4.26, "r²SCAN+rVV10 with spin–orbit coupling": -4.2}, "above_the_valence_band_eV": {"HSE06": 1.02, "screened hybrid": 1.23, "r²SCAN+rVV10": 0.86, "rev-vdW-DF2": 0.82, "r²SCAN+rVV10 with spin–orbit coupling": 0.75}, "below_the_conduction_band_eV": {"HSE06": 0.55, "screened hybrid": 0.67, "r²SCAN+rVV10": 0.32, "rev-vdW-DF2": 0.29, "r²SCAN+rVV10 with spin–orbit coupling": 0.29}}, {"transition": "(-1/-2)", "from_the_vacuum_eV": {"HSE06": -3.49, "screened hybrid": -3.55, "r²SCAN+rVV10": -3.58, "rev-vdW-DF2": -3.71, "r²SCAN+rVV10 with spin–orbit coupling": -3.58}, "above_the_valence_band_eV": {"HSE06": 1.73, "screened hybrid": 1.85, "r²SCAN+rVV10": 1.49, "rev-vdW-DF2": 1.37, "r²SCAN+rVV10 with spin–orbit coupling": 1.37}, "below_the_conduction_band_eV": {"HSE06": -0.16, "screened hybrid": 0.05, "r²SCAN+rVV10": -0.32, "rev-vdW-DF2": -0.26, "r²SCAN+rVV10 with spin–orbit coupling": -0.33}, "notes_on_the_results": {"caution": ["In HSE06 and the screened hybrid the perfect sheet's own level for trapped electrons is deeper than this one or within 0.2 eV of it, so in this step the defect holds them little better, if at all."]}}], "agreement_of_the_methods": "HSE06, r²SCAN+rVV10 and rev-vdW-DF2 agree on the sign of the formation energy from the elements, and span 0.29 eV, or 14% of the largest. HSE06, screened hybrid, r²SCAN+rVV10 and rev-vdW-DF2 agree on its charge at mid-gap. From the vacuum, the 4 functionals' (+2/+1) levels span 0.07 eV, or 4% of HSE06's gap. From the vacuum, the 4 functionals' (+1/0) levels span 0.11 eV, or 7% of HSE06's gap. From the vacuum, the 4 functionals' (0/-1) levels span 0.09 eV, or 6% of HSE06's gap. From the vacuum, the 4 functionals' (-1/-2) levels span 0.22 eV, or 14% of HSE06's gap.", "states": [{"charge": 2, "method": "HSE06", "net_spin_μB": 0, "structure": "One Pd lies 0.30 Å sideways from a site of Mo, with 6 Te at 2.65 (×4) and 2.75 (×2) Å and 2 Mo at 3.32 Å.", "largest_moments_μB": ["Mo -0.66", "Mo 0.66", "Mo 0.40", "Mo -0.40", "Mo 0.15", "Mo -0.15", "Mo 0.11"], "Bader_charges_e": ["Pd -0.33"], "one_electron_levels_in_the_gap_eV": {"HSE06": ["0.85: up, empty, 58% on Mo, 36% on Te, 7% on Pd", "0.94: up, empty, 68% on Mo, 28% on Te", "1.15: up, empty, 75% on Te, 14% on Pd, 11% on Mo", "1.26: up, empty, 66% on Te, 18% on Pd, 16% on Mo", "1.40: up, empty, 74% on Mo, 25% on Te", "0.85: down, empty, 58% on Mo, 35% on Te, 7% on Pd", "0.94: down, empty, 68% on Mo, 28% on Te", "1.15: down, empty, 75% on Te, 14% on Pd, 11% on Mo", "1.26: down, empty, 66% on Te, 18% on Pd, 16% on Mo", "1.40: down, empty, 74% on Mo, 25% on Te"], "r²SCAN+rVV10 with spin–orbit coupling": ["0.39 (×2): empty", "0.43 (×2): empty", "0.65 (×2): empty", "0.76 (×2): empty", "0.91 (×2): empty"]}, "charge_correction_eV": 2.58, "nearest_atoms": ["Pd 0.00 0.00 0.00", "Te 0.00 2.23 1.61", "Te 0.00 2.23 -1.61", "Te 1.88 -0.72 -1.73", "Te 1.88 -0.72 1.73", "Te -1.88 -0.72 -1.73", "Te -1.88 -0.72 1.73", "Mo 1.82 -2.78 0.00", "Mo -1.83 -2.78 0.00", "Mo -1.87 3.42 0.00", "Mo 1.87 3.42 0.00", "Mo 3.70 0.33 0.00", "Mo -3.70 0.33 0.00", "Te 0.00 -3.74 -1.78", "Te 0.00 -3.74 1.78"], "next_states_found": [{"higher_by_eV": {"HSE06": 0.0}, "net_spin_μB": 2, "structure": "One Pd lies 0.29 Å sideways from a site of Mo, with 6 Te at 2.65 (×4) and 2.75 (×2) Å and 2 Mo at 3.33 Å."}]}, {"charge": 1, "method": "HSE06", "net_spin_μB": 3, "structure": "One Pd lies 0.18 Å sideways from a site of Mo, with 6 Te at 2.64 (×2) and 2.71 (×4) Å and 2 Mo at 3.46 and 3.49 Å.", "largest_moments_μB": ["Mo 0.79", "Mo 0.78", "Mo 0.57", "Mo 0.56", "Mo 0.23", "Mo 0.20", "Mo -0.11"], "Bader_charges_e": ["Pd -0.30"], "one_electron_levels_in_the_gap_eV": {"HSE06": ["0.05 (×2): up, filled, 68% on Mo, 29% on Te", "1.03: up, empty, 60% on Mo, 35% on Te", "1.28: up, empty, 67% on Te, 18% on Pd, 14% on Mo", "1.33: up, empty, 73% on Te, 15% on Pd, 12% on Mo", "1.39: up, empty, 65% on Mo, 34% on Te", "1.55: up, empty, 60% on Mo, 39% on Te", "1.02: down, empty, 61% on Mo, 32% on Te, 6% on Pd", "1.10: down, empty, 68% on Mo, 27% on Te, 5% on Pd", "1.29: down, empty, 68% on Mo, 30% on Te", "1.33: down, empty, 72% on Te, 16% on Pd, 12% on Mo", "1.36: down, empty, 67% on Te, 18% on Pd, 14% on Mo"], "r²SCAN+rVV10 with spin–orbit coupling": ["0.04: filled", "0.11: filled", "0.58: empty", "0.62: empty", "0.66: empty", "0.70: empty", "0.82: empty", "0.86: empty", "0.91 (×2): empty"]}, "charge_correction_eV": 0.66, "nearest_atoms": ["Pd 0.00 0.00 0.00", "Te -0.18 2.14 1.65", "Te -0.18 2.14 -1.65", "Te -1.94 -0.89 1.66", "Te -1.94 -0.89 -1.66", "Te 1.72 -0.97 -1.76", "Te 1.72 -0.97 1.76", "Mo 1.68 -3.02 0.00", "Mo 3.49 0.09 0.00", "Mo -1.97 -3.04 0.00", "Mo 1.67 3.25 0.00", "Mo -1.94 3.38 0.00", "Mo -3.88 0.02 0.00"], "next_states_found": [{"higher_by_eV": {"HSE06": 0.04}, "net_spin_μB": 1, "structure": "One Pd lies 0.33 Å sideways from a site of Mo, with 6 Te at 2.64 (×2), 2.66 (×2) and 2.76 (×2) Å and 2 Mo at 3.28 and 3.34 Å. Its moments are opposed (a broken-symmetry state), so this isn't a true gap between multiplets."}, {"higher_by_eV": {"HSE06": 0.04}, "net_spin_μB": 1, "structure": "One Pd lies on a site of Mo, with 6 Te at 2.68 Å. Its moments are opposed (a broken-symmetry state), so this isn't a true gap between multiplets."}]}, {"charge": 0, "method": "HSE06", "net_spin_μB": 2, "structure": "One Pd lies 0.31 Å sideways from a site of Mo, with 6 Te at 2.64 (×4) and 2.76 (×2) Å and 2 Mo at 3.32 and 3.34 Å. Of the host's atoms, these have drawn together: Te–Te from 3.57 to 3.16 Å.", "largest_moments_μB": ["Mo 0.89", "Mo 0.85", "Mo -0.77", "Mo 0.72", "Mo 0.42", "Mo -0.14", "Mo -0.14"], "Bader_charges_e": ["Pd -0.31"], "one_electron_levels_in_the_gap_eV": {"HSE06": ["0.08: up, filled, 68% on Mo, 31% on Te", "0.13: up, filled, 67% on Mo, 30% on Te", "1.26: up, empty, 53% on Mo, 41% on Te, 6% on Pd", "1.33: up, empty, 75% on Te, 13% on Pd, 11% on Mo", "1.46: up, empty, 66% on Te, 18% on Pd, 16% on Mo", "1.55: up, empty, 75% on Mo, 24% on Te", "0.18: down, filled, 65% on Mo, 33% on Te", "1.12: down, empty, 62% on Mo, 31% on Te, 7% on Pd", "1.30: down, empty, 76% on Te, 14% on Pd, 11% on Mo", "1.39: down, empty, 67% on Mo, 31% on Te", "1.49: down, empty, 66% on Te, 18% on Pd, 16% on Mo"], "r²SCAN+rVV10 with spin–orbit coupling": ["0.11: filled", "0.18 (×2): filled", "0.65: empty", "0.82 (×2): empty", "0.87 (×2): empty", "0.95: empty", "0.99: empty"]}, "nearest_atoms": ["Pd 0.00 0.00 0.00", "Te 0.00 2.27 1.58", "Te 0.00 2.27 -1.58", "Te 1.88 -0.70 1.72", "Te 1.88 -0.70 -1.72", "Te -1.88 -0.71 1.72", "Te -1.88 -0.71 -1.72", "Mo 1.83 -2.78 0.00", "Mo -1.83 -2.80 0.00", "Mo 1.83 3.53 0.00", "Mo -1.78 3.59 0.00", "Mo 3.75 0.27 0.00", "Mo -3.78 0.20 0.00", "Te 0.00 -3.73 1.78", "Te 0.00 -3.73 -1.78"], "next_states_found": [{"higher_by_eV": {"HSE06": 0.02}, "net_spin_μB": 0, "structure": "One Pd lies 0.37 Å sideways from a site of Mo, with 6 Te at 2.64 (×4) and 2.77 (×2) Å and 2 Mo at 3.27 Å. Of the host's atoms, these have drawn together: Te–Te from 3.57 to 3.13 Å. Its moments are opposed (a broken-symmetry state), so this isn't a true gap between multiplets."}, {"higher_by_eV": {"HSE06": 0.11}, "net_spin_μB": 4, "structure": "One Pd lies 0.05 Å sideways from a site of Mo, with 6 Te at 2.68 (×5) and 2.70 Å."}]}, {"charge": -1, "method": "HSE06", "net_spin_μB": 1, "structure": "One Pd lies on a site of Mo, with 6 Te at 2.67 Å.", "largest_moments_μB": ["Mo 0.82", "Mo 0.82", "Mo -0.78", "Mo -0.78", "Mo 0.61", "Mo 0.60", "Mo -0.16"], "Bader_charges_e": ["Pd -0.28"], "one_electron_levels_in_the_gap_eV": {"HSE06": ["0.11: up, filled, 61% on Mo, 34% on Te, 5% on Pd", "0.18: up, filled, 70% on Mo, 29% on Te", "0.24: up, filled, 67% on Mo, 30% on Te", "1.27: up, empty, 51% on Mo, 44% on Te, 5% on Pd", "0.19: down, filled, 64% on Mo, 32% on Te", "0.43: down, filled, 59% on Mo, 35% on Te, 6% on Pd", "1.44: down, empty, 67% on Mo, 31% on Te", "1.57: down, empty, 69% on Te, 18% on Pd, 13% on Mo"], "r²SCAN+rVV10 with spin–orbit coupling": ["0.12: filled", "0.23 (×2): filled", "0.27: filled", "0.37: filled", "0.89: empty", "0.93: empty"]}, "charge_correction_eV": 0.63, "nearest_atoms": ["Pd 0.00 0.00 0.00", "Te -1.80 -1.08 -1.66", "Te -0.01 2.07 1.68", "Te -1.80 -1.08 1.66", "Te -0.01 2.06 -1.68", "Te 1.79 -1.09 -1.66", "Te 1.79 -1.09 1.66", "Mo 3.69 -0.08 0.00", "Mo -3.70 -0.09 0.00", "Mo 1.81 3.23 0.00", "Mo -1.82 3.23 0.00", "Mo -1.97 -3.22 0.00", "Mo 1.96 -3.22 0.00"], "next_states_found": [{"higher_by_eV": {"HSE06": 0.05}, "net_spin_μB": 1, "structure": "One Pd lies 0.16 Å along the normal and 0.66 Å sideways from a site of Mo, with 5 Te at 2.59 (×2), 2.61 (×2) and 2.84 Å and 2 Mo at 3.08 Å. From it, that site's other neighbours are 1 Te at 3.47 Å. Its moments are opposed (a broken-symmetry state), so this isn't a true gap between multiplets."}, {"higher_by_eV": {"HSE06": 0.09}, "net_spin_μB": 1, "structure": "One Pd lies 0.11 Å sideways from a site of Mo, with 6 Te at 2.66 (×4) and 2.70 (×2) Å. Its moments are opposed (a broken-symmetry state), so this isn't a true gap between multiplets."}]}, {"charge": -2, "method": "HSE06", "net_spin_μB": 0, "structure": "One Pd lies 0.28 Å along the normal and 0.74 Å sideways from a site of Mo, with 5 Te at 2.58 (×4) and 2.76 Å and 2 Mo at 3.03 Å. From it, that site's other neighbours are 1 Te at 3.85 Å.", "largest_moments_μB": ["Mo -0.79", "Mo -0.79", "Mo 0.78", "Mo 0.78", "Mo -0.14", "Mo 0.13", "Mo 0.13"], "Bader_charges_e": ["Pd -0.28"], "one_electron_levels_in_the_gap_eV": {"HSE06": ["0.20: up, filled, 68% on Mo, 31% on Te", "0.37: up, filled, 64% on Mo, 30% on Te, 6% on Pd", "0.57: up, filled, 76% on Te, 22% on Mo", "1.43: up, empty, 53% on Mo, 40% on Te, 6% on Pd", "0.16: down, filled, 64% on Mo, 35% on Te", "0.37: down, filled, 62% on Mo, 35% on Te", "0.60: down, filled, 70% on Te, 27% on Mo", "1.36: down, empty, 53% on Mo, 38% on Te, 9% on Pd"], "r²SCAN+rVV10 with spin–orbit coupling": ["0.21 (×2): filled", "0.33 (×2): filled", "0.45 (×2): filled", "0.90: empty", "0.96: empty"]}, "charge_correction_eV": 2.6, "nearest_atoms": ["Pd 0.00 0.00 -0.31", "Te -2.20 -1.27 -1.39", "Te 1.09 -1.42 1.56", "Te -0.68 1.65 1.56", "Te -0.69 1.89 -1.93", "Te 1.29 -1.55 -1.93", "Mo 1.11 2.81 -0.13", "Mo 2.99 -0.45 -0.13", "Te -2.62 -1.52 2.07", "Mo -2.54 -3.50 0.13", "Mo -4.30 -0.45 0.13", "Te 2.88 1.66 -1.87", "Mo 1.27 -3.58 -0.05", "Mo -2.46 2.89 -0.06", "Te 2.83 1.63 1.63"], "next_states_found": [{"higher_by_eV": {"HSE06": 0.08}, "net_spin_μB": 2, "structure": "One Pd lies 0.28 Å along the normal and 0.73 Å sideways from a site of Mo, with 5 Te at 2.59 (×4) and 2.76 Å and 2 Mo at 3.03 Å. From it, that site's other neighbours are 1 Te at 3.85 Å. Its moments are opposed (a broken-symmetry state), so this isn't a true gap between multiplets."}, {"higher_by_eV": {"HSE06": 0.08}, "net_spin_μB": 4, "structure": "One Pd lies 0.28 Å along the normal and 0.72 Å sideways from a site of Mo, with 5 Te at 2.59 (×4) and 2.78 Å and 2 Mo at 3.04 Å. From it, that site's other neighbours are 1 Te at 3.88 Å. The sheet bends by 0.1 Å across the cell."}]}], "lowest_neutral_shapes_of_the_search": [{"method": "r²SCAN+rVV10, roughly, in the small cell", "above_the_lowest_eV": 0.0, "net_spin_μB": 2, "structure": "One Pd lies 0.11 Å sideways from a site of Mo, with 6 Te at 2.67 (×4) and 2.72 (×2) Å."}, {"method": "r²SCAN+rVV10, roughly, in the small cell", "above_the_lowest_eV": 0.1, "net_spin_μB": 2, "structure": "One Pd lies 0.12 Å along the normal and 0.48 Å sideways from a site of Mo, with 6 Te at 2.62 (×2), 2.64 (×2), 2.79 and 3.23 Å and 2 Mo at 3.13 and 3.31 Å."}, {"method": "r²SCAN+rVV10, roughly, in the small cell", "above_the_lowest_eV": 0.13, "net_spin_μB": 0, "structure": "One Pd lies 0.34 Å sideways from a site of Mo, with 6 Te at 2.65 (×4) and 2.76 (×2) Å and 2 Mo at 3.29 and 3.35 Å."}, {"method": "r²SCAN+rVV10, roughly, in the small cell", "above_the_lowest_eV": 0.21, "net_spin_μB": 0, "structure": "One Pd lies 0.21 Å along the normal and 0.61 Å sideways from a site of Mo, with 5 Te at 2.61 (×3), 2.63 and 2.76 Å and 3 Mo at 3.04, 3.21 and 3.51 Å. From it, that site's other neighbours are 1 Te at 3.63 Å."}], "run_times": ["r²SCAN+rVV10 single point in our DFT code (36 atoms): 14 s on 4 vCPUs (AMD EPYC).", "r²SCAN+rVV10 rough relaxations of the search, up to eight in turn, in our DFT code, 24 runs (36 atoms): 55 to 1,289 s each on 4 vCPUs (AMD EPYC, Intel Xeon).", "relaxations with a learned potential, and not DFT (36 atoms): 10 s on one shared H100.", "relaxations with the learned potential PET-MAD, and not DFT (36 atoms): 85 s on 16 vCPUs (AMD EPYC).", "r²SCAN+rVV10 single point in our DFT code, 7 runs (108 atoms): 43 to 214 s each on 16 vCPUs (AMD EPYC, Intel Xeon).", "r²SCAN+rVV10 relaxation in our DFT code, 21 runs (108 atoms): 89 to 688 s each on 16 vCPUs (AMD EPYC, Intel Xeon).", "HSE06 single point in our DFT code (108 atoms): 14 s on one H100.", "HSE06 relaxation in our DFT code, 29 runs (108 atoms): 12 to 36 s each on one H200.", "HSE06 search for a lower electronic state in our DFT code, 5 runs (108 atoms): 45 to 48 s each on one H200.", "r²SCAN+rVV10 search for a lower electronic state in our DFT code, 9 runs (108 atoms): 292 to 4,052 s each on 16 vCPUs (AMD EPYC, Intel Xeon).", "screened hybrid single point in our DFT code (108 atoms): 31 s on one H200.", "screened hybrid single point with a search for a lower electronic state in our DFT code, 5 runs (108 atoms): 122 to 147 s each on one H200.", "rev-vdW-DF2 single point in our DFT code (108 atoms): 26 s on 16 vCPUs (AMD EPYC).", "rev-vdW-DF2 relaxation with a search for a lower electronic state in our DFT code, 5 runs (108 atoms): 172 to 422 s each on 16 vCPUs (AMD EPYC, Intel Xeon).", "r²SCAN+rVV10 spin–orbit single point in our DFT code (108 atoms): 15 s on one H200.", "r²SCAN+rVV10 spin–orbit single point with a search for a lower electronic state in our DFT code, 4 runs (108 atoms): 48 to 54 s each on one H200.", "HSE06 search for a lower electronic state in our DFT code (108 atoms): 1,641 s on 32 vCPUs (Intel Xeon).", "r²SCAN+rVV10 spin–orbit single point with a search for a lower electronic state in our DFT code (108 atoms): 64 s on one H100."]}